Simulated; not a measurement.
{"formula": "Rb2TiF6", "space_group": "P6_3mc", "property": "vacancy", "of": {"defect": "Ti vacancy", "charge": 0}, "method": {"name": "r²SCAN supercell, relaxed in a fixed cell", "program": "dft", "known_error": "In 25 pure metals the vacancy's energy was 0.3 eV from the measured one on average and up to 1.1 eV off, and five vacancies other than O's in compounds with a gap were 0.2 to 1.1 eV too low; no alloy or metallic compound was checked, and of magnetic compounds only two oxides, whose O vacancies were 0.3 and 0.9 eV too high."}, "notes": ["It is in a supercell of 72 atoms that repeats every 11.3 Å.", "In the compound the chemical potential of Ti is at most its element's, and wherever it is lower, the vacancy costs less by as much.", "Only the neutral defect was calculated, though in a crystal with a gap a charged one may cost less.", "The remaining notes are on the crystal's structure and ground state.", "The gap of a halide in r²SCAN is typically 25 to 35% too narrow, by our tests."], "caution": "Some of these results are doubtful; see the notes after them.", "structure": {"cell": {"a": 5.999, "c": 9.617}, "sites": [["Rb", "2a", 0, 0, 0], ["Rb", "2b", "1/3", "2/3", 0.2256], ["Ti", "2b", "1/3", "2/3", 0.8399], ["F", "6c", 0.1818, 0.8182, 0.7347], ["F", "6c", 0.4787, 0.5213, 0.9556]], "relaxed_in": "r²SCAN", "starting_structure": "a calculated one from the Materials Cloud three-dimensional crystals database, as copied in the data set Massive Atomic Diversity"}, "values": {"formation_energy_with_its_atom_put_in_its_element_eV": 19.91, "element_as": "ω-Ti (space group P6/mmm, lower in r²SCAN than its usual form)", "change_of_net_moment_muB": 0.0}, "ground_state": {"method": "r²SCAN", "program": "dft", "energy_above_hull_meV_per_atom": 8, "magnetic_order": "none"}, "notes_on_the_results": {"notes": ["Those differ slightly, which adds to the error of any difference between the runs, and can by itself fail a check.", "With no atom moved, it would take 24.92 eV in a run without spin, and perhaps far less with spin.", "Relaxing moves the nearest atoms: 6 F by between 0.63 Å inwards and 0.42 Å outwards. That counts only the distance from the site, and the whole move is up to 2.53 Å. The distances that shorten by 0.4 Å or more, to under 3.6 Å, are 1 F–Rb from 5.31 to 2.89 Å, 2 F–Rb from 4.94 to 3.23 Å, 1 F–Rb from 4.99 to 3.52 Å, 3 F–F from 2.62 to 1.71 Å, 1 F–F from 2.73 to 1.70 Å, 1 F–F from 3.75 to 2.60 Å and 7 more, which may include new bonds.", "The crystal's gap in r²SCAN is 5.59 eV, and the vacancy leaves 8.0 electrons in it, about 0.5 eV above the valence band, and 4.0 empty states in it, about 3.7 eV above the valence band. Further filled levels lie up to about 0.2 eV above the valence band.", "One Rb lies 7.2 Å away, about as far as the supercell reaches, yet its bond to one F, which is 4.8 Å from the defect, goes from 3.17 to 3.29 Å. So the distortion may be that of the defect and its copies together, and a lone one's may differ. A learned potential (PET-OMat) gave DFT its first guess. It also pushed the atoms around this vacancy to look for other minima, and the lowest that it reached in that way led DFT to the same energy as another starting structure. Eight further starting structures for DFT had a new bond or two between the vacancy's anions, or one anion moved into the empty site. One of the first kind gave the lowest form. Also relaxed: the same site from its first guess, 0.03 eV higher (its largest move is F's 2.42 Å, its shortest new contact is F–F at 1.71 Å and its highest filled level lies about 0.8 eV above the valence band); the same site from a starting structure with an anion in the empty site, 0.55 eV higher (its largest move is F's 2.50 Å, its shortest new contact is F–F at 1.71 Å and its highest filled level lies about 1.0 eV above the valence band); the same site from a starting structure with bonded anions, 0.99 eV higher (its largest move is F's 2.34 Å, its shortest new contact is F–F at 1.41 Å and its highest filled level lies about 2.4 eV above the valence band); the same site from a starting structure with an anion in the empty site, 1.11 eV higher.", "The remaining notes are on the crystal's structure and ground state.", "The crystal lies 8 meV per atom above another structure of this formula, one built by analogy with a form of Rb₂HfF₆, in space group P-3m1."]}, "run_times": {"this_property": ["The learned potential PET-OMat, relaxations of a supercell with a vacancy (71 atoms, 1 defect position): 93 s on 16 vCPUs (AMD EPYC).", "r²SCAN relaxation in a fixed cell, 14 runs (4 k-points): from 18 s (72 atoms, 5 steps) to 2.9 min (71 atoms, spin-polarised, 23 steps) on 16 vCPUs (AMD EPYC), summing to 16 min.", "r²SCAN single point, 21 runs (71 atoms): from 19 s to 41 s (both of those: 4 k-points, spin-polarised) on 16 vCPUs (AMD EPYC), summing to 9.1 min.", "r²SCAN single point, 3 runs: from 9 s (18 atoms, 16 k-points) to 50 s (71 atoms, 4 k-points) on 4 vCPUs (AMD EPYC), summing to 72 s.", "r²SCAN single point, 2 runs (71 atoms, 4 k-points, spin-polarised): 1.7 to 2.1 min each on 16 vCPUs (AMD EPYC).", "Together these used 8.1 vCPU-hours.", "Its runs, timed or not, include those on the perfect crystal, but not any shared ones behind its element's energy."]}}